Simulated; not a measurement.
{"formula": "BaNdCuO2(BO3)", "space_group": "P4bm", "property": "piezoelectric response", "method": {"name": "r²SCAN, from the Berry phases and stresses of strained cells, the Born charges and the vibrations at Γ, at 0 K, with those charges from Berry phases, and with the electronic permittivity in HSE06, in its magnetic order", "program": "our DFT code", "known_error": "In our tests of r²SCAN on three crystals like wurtzite, d₃₃ was 2 to 20% from the measured one, and a soft crystal's coefficients, or those whose electrons' and atoms' parts largely cancel, can be much further off; none of those tests used our PAW files with 4f in the core or was on a magnet."}, "notes": ["Perturbation theory here doesn't take r²SCAN with spin, so the electronic permittivity, on which k² and g rest in part, is HSE06's. In our tests HSE06's electronic permittivity was 5% below the measured one in MnO, and 7 to 25% below PBEsol+U's in four oxides.", "The coefficients are the independent ones of one domain, in Voigt's notation, with x along a and y in the plane of a and b. e is for a held strain, and d for a free crystal. Both change sign in the inverted crystal.", "The remaining notes are on the crystal's structure and ground state.", "Nd is calculated as trivalent, with its 4f electrons held in the core, so their moment and levels are left out. Its PAW file is pslibrary's, regenerated with an added f projector that was set by agreement with VASP.", "r²SCAN can choose the wrong magnetic order, or give one to a crystal that really has none."], "caution": "The crystal's structure or ground state is in some doubt; see the notes after the results.", "structure": {"cell": {"a": 5.519, "c": 7.502}, "sites": [["Ba", "2a", 0, 0, 0], ["Nd", "2a", 0, 0, 0.4936], ["Cu", "2b", 0.5, 0, 0.2706], ["B", "2b", 0.5, 0, 0.7592], ["O", "2b", 0.5, 0, 0.9438], ["O", "4c", 0.1553, 0.6553, 0.6711], ["O", "4c", 0.2524, 0.7524, 0.287]], "relaxed_in": "r²SCAN", "starting_structure": "a calculated one from the Materials Project"}, "values": {"largest_longitudinal_e_C_per_m2": 1.41, "largest_longitudinal_d_pC_per_N": 9.8, "largest_shear_d_pC_per_N": 7.7, "size_of_hydrostatic_d_pC_per_N": 7.5, "largest_longitudinal_g_mV_m_per_N": 58.6, "largest_thickness_coupling_k2_percent": 7.6, "largest_shear_thickness_coupling_k2_percent": 3.4, "largest_clamped_film_e31f_C_per_m2": 0.36, "largest_harvesting_figure_GPa": 0.8, "e_C_per_m2": {"e15": 0.24, "e31": 0.16, "e33": 1.41}, "d_pC_per_N": {"d15": 5.0, "d31": -1.1, "d33": 9.8}, "elastic_constants_GPa": {"C11": 267, "C12": 94.2, "C13": 58.9, "C33": 158, "C44": 47.7, "C66": 74.2}}, "ground_state": {"method": "r²SCAN", "program": "our DFT code", "energy_above_hull_meV_per_atom": 0, "magnetic_order_without_4f_moments": "antiferromagnetic"}, "notes_on_the_results": {"notes": ["The longitudinal e is largest in size along c, at +1.41 C/m². Of that, −0.11 comes from the electrons with the atoms held, and +1.52 from the atoms' shifts.", "A plate's most nearly longitudinal thickness vibration has a coupling k² of up to 7.6%, with the plate's normal along c. Along it, the static permittivity with the cell held is 17.3, and the stiffness against stretching is 158 GPa. A shear thickness vibration's k² is up to 3.4%, with the normal along (x, y, z) = (0.70, 0.00, 0.72). Its motion is along (x, y, z) = (−0.55, 0.00, 0.83), with an e of 0.59 C/m² in size and a stiffness at zero field of 70.8 GPa. The static permittivity along that normal is 15.7.", "In a film that its substrate holds in the plane, the transverse coefficient e₃₁,f, which is the charge on its faces for a stretch in the plane, is up to 0.36 C/m² in size, with the film's normal along c. With that normal, e₃₁,f is −0.36 C/m² for any stretch in the plane. Of the −0.36, +0.11 comes from the electrons with the atoms held, and −0.47 from the atoms' shifts. The harvesting figure e₃₁,f²/ε is up to 0.80 GPa, with the normal along c, where the film's relative permittivity is 18.8.", "In size, the largest longitudinal d is 9.8 pC/N, along c. The largest voltage coefficient g of a plate with electrodes on its faces, which is d over the free crystal's permittivity, both along its normal, is 58.6 mV m/N, along c. The largest shear coefficient of any cut is 7.7 pC/N in size, with the field along any direction 43° from c, and the shear in a plane that contains the field. The hydrostatic coefficient, which is the polarisation that an equal pressure on all sides gives, is 7.5 pC/N in size. For a field along the polar axis, in whichever sense gives the larger result, the least of the three principal strain coefficients is −1.1 pC/N.", "For comparison, the crystal was relaxed again and calculated wholly in PBEsol, with a U of 7 eV on Cu. Its volume there is 1.6% smaller. Its gap on the k-mesh is then 0.99 eV. That gives a largest longitudinal e of 1.32 C/m² and d of 8.1 pC/N. That relaxation, and any run in PBEsol with phonons or Berry phases, count in this record's times, but not in its values.", "The remaining notes are on the crystal's structure and ground state.", "Without a U, the gap in r²SCAN of a compound with moments on an open d shell can be several times too narrow."]}, "run_times": {"this_property": ["Our DFT code, r²SCAN finite-difference Γ-point phonons with their ground state (18 atoms, 96 k-points, spin-polarised): 27 min on 16 vCPUs (AMD EPYC).", "Our DFT code, r²SCAN single point with Berry-phase polarisation, 29 runs (18 atoms, spin-polarised): from 20 s to 56 s (both of those: 245 k-points) on 16 vCPUs (AMD EPYC), summing to 17 min.", "Our DFT code, HSE06 single point (18 atoms, 36 k-points, spin-polarised): 4.3 min on 16 vCPUs (AMD EPYC).", "Our DFT code, HSE06 DFPT permittivity and Born charges with their ground state (18 atoms, 36 k-points, spin-polarised): 16 min on 32 vCPUs (AMD EPYC).", "Our DFT code, PBEsol+U single point, 4 runs (18 atoms, 36 k-points, spin-polarised): from 21 s (light settings) to 39 s on 4 vCPUs (AMD EPYC), summing to 1.9 min.", "Our DFT code, PBEsol+U single point (18 atoms, 245 k-points, spin-polarised): 39 s on 16 vCPUs (AMD EPYC).", "Our DFT code, PBEsol+U search for the lowest filling of the orbitals, 2 runs (18 atoms, 18 k-points, spin-polarised, light settings): 16 to 22 s each on 4 vCPUs (AMD EPYC).", "Our DFT code, PBEsol+U relaxation (18 atoms, 36 k-points, spin-polarised, 9 steps): 3.2 min on 4 vCPUs (AMD EPYC).", "Our DFT code, PBEsol+U single point with band energies, 2 runs (18 atoms, 245 k-points, spin-polarised): 38 s (bands at 31 k-points) and 67 s (bands at 121 k-points) on 16 vCPUs (AMD EPYC).", "Our DFT code, PBEsol+U DFPT Γ-point phonons, permittivity and Born charges with their ground state (18 atoms, 96 k-points, 384-point k-mesh for the field's response in a reduced basis, spin-polarised): 19 min on 16 vCPUs (AMD EPYC).", "Our DFT code, PBEsol+U single point with Berry-phase polarisation, 5 runs (18 atoms, 180 k-points, spin-polarised): 61 s to 2.2 min each on 16 vCPUs (AMD EPYC), summing to 7.4 min.", "Together these used 29 vCPU-hours."]}}